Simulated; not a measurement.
{"formula": "La3SnC", "space_group": "Pm-3m", "property": "Mössbauer parameters", "of": {"nucleus": "119Sn"}, "method": {"name": "r²SCAN", "program": "dft", "known_error": "In our tests its isomer shifts missed 27 measured ones by 0.12 mm/s on average, and its splittings were typically a quarter off, and too large for tin(II)."}, "notes": ["The parameters are for atoms at rest. Velocities are for the γ ray of 23.87 keV.", "The isomer shift is against CaSnO₃ or SnO₂, from the density at the nucleus by a straight line that is fitted to the measured shifts of 27 sites. How well it ranks similar crystals hasn't been tested.", "The values leave out spin–orbit coupling."], "values": {"sites": {"Sn": {"isomer_shift_mm_per_s": 1.78, "quadrupole_splitting_mm_per_s": 0}}}, "structure": {"cell": {"a": 5.223}, "sites": [["La", "3c", 0, 0.5, 0.5], ["Sn", "1a", 0, 0, 0], ["C", "1b", 0.5, 0.5, 0.5]], "relaxed_in": "r²SCAN", "starting_structure": "a calculated one from the Materials Project"}, "ground_state": {"method": "r²SCAN", "program": "dft", "energy_above_hull_meV_per_atom": 0, "magnetic_order": "none"}, "notes_on_the_results": {"notes": ["By Löwdin's projections, Sn's valence shell holds 1.43 s and 3.20 p electrons. These counts move charge from anions to cations, so they compare only between sites with like neighbours, and to about 0.03 electron. In a few test crystals an s electron was worth about +3.6 mm/s of shift, and a p electron −0.4."]}, "run_times": {"this_property": ["r²SCAN single point with electric field gradients, 2 runs (5 atoms): 16 s (1,372 k-points) and 23 s (2,916 k-points) on 4 vCPUs (AMD EPYC).", "r²SCAN single point (5 atoms, 686 k-points): 10 s on 4 vCPUs (AMD EPYC).", "Together these used 3.3 vCPU-minutes."]}}